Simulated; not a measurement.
{"formula": "La6Co13Sb", "space_group": "I4/mcm", "property": "relaxed structure and formation energy", "method": {"name": "r²SCAN", "program": "dft", "known_error": "On magnetic metals in our tests, it missed measured formation enthalpies by 0.08 eV per atom and volumes by 2% on average. Its competing phases and elements may have used any of our builds. Put on one zero, their energies agreed within 0.13 meV per atom in nine of ten, but about one magnetic run in fifty ended in another state."}, "notes": ["A learned potential took the relaxation's first steps, and DFT finished it. No distortion of lower symmetry was looked for, except any that an order of spins or orbitals brings, so the crystal may be unstable against one.", "The values with spin–orbit coupling rest on a further run, with no atom moved and the spins started along c. All the others leave it out.", "The hull is built from a list of measured and predicted phases of these elements, in the same method. Most of those were relaxed by a learned potential and then loosely by DFT, which in a few left the potential's cell as it was.", "In our tests the cohesive energies of 22 transition metals missed by 0.4 eV per atom on average, and a compound carries its elements' errors in proportion.", "The states at the Fermi level are averaged over about 0.1 eV.", "A label such as La1 counts that element's sites, in the structure's order.", "The formation energy is relative to double hcp La, ferromagnetic fcc Co (lower in r²SCAN than its usual form) and rhombohedral Sb.", "Our list of phases has no other structure of this formula, so none was compared.", "r²SCAN puts the magnetic metals Cr, Fe and Co too low in energy beside many of their compounds, so one that has been made can seem unstable, most of all where that element is among its competing phases. In our tests, the formation energies of CoSb, Co₂P, Zr₂Co, HfCo₂, FeGe, FeSi and Cr₃Si lay about 0.1 to 0.2 eV per atom above measured ones, but those of Pt's alloys with Cr or Fe (CrPt₃, FePt, FePt₃ and Fe₃Pt) lay about as far below.", "r²SCAN can give a metal moments that are too large, or that the real one lacks, and can choose the wrong order."], "values": {"formation_energy_eV_per_atom": -0.178, "energy_above_hull_meV_per_atom": 16, "cohesive_energy_eV_per_atom": 4.56, "band_gap_eV": 0.0, "states_at_fermi_level_per_eV_per_atom": 0.7, "unenhanced_sommerfeld_coefficient_mJ_per_K2_per_mol_of_atoms": 1.65, "density_g_per_cm3": 7.54, "volume_Å3_per_atom": 18.95, "magnetic_order": "ferromagnetic", "kind_of_order_is_decided_in_this_method": true, "net_moment_μB_per_formula_unit": 20.39, "formation_energy_with_spin_orbit_eV_per_atom": -0.179, "band_gap_with_spin_orbit_eV": 0.0, "states_at_fermi_level_with_spin_orbit_per_eV_per_atom": 0.72, "dimensions_of_bonding": 3, "is_polar": false, "nearest_neighbours_Å": {"Co–Co": 2.37, "La–Co": 3.0, "La–Sb": 3.42}, "neighbours": {"La1": "12 Co (4 at 3.00, 4 at 3.15 and 4 at 3.24 Å), 1 Sb at 3.52 Å and 4 La at 3.57 Å", "La2": "4 Co (1 at 3.06, 2 at 3.16 and 1 at 3.48 Å), 2 Sb at 3.42 Å and 4 La (1 at 3.50, 2 at 3.57 and 1 at 3.86 Å)", "Co1": "12 Co (4 at 2.37, 4 at 2.40 and 4 at 2.41 Å) [icosahedron]", "Co2": "10 Co at 2.37 to 2.55 Å and 2 La at 3.00 Å [distorted icosahedron]", "Co3": "7 Co at 2.41 to 2.55 Å and 5 La (2 at 3.16, 2 at 3.24 and 1 at 3.48 Å) [icosahedron]", "Co4": "9 Co at 2.40 to 2.60 Å and 3 La (1 at 3.06 and 2 at 3.15 Å) [icosahedron]", "Sb": "10 La (8 at 3.42 and 2 at 3.52 Å)"}, "lowest_mixture_of_other_formulas": [{"formula": "LaCo3", "space_group": "R-3m", "share_of_atoms": 0.66, "formation_energy_eV_per_atom": -0.036, "structure_is_from": "Alexandria"}, {"formula": "La5CoSb2", "space_group": "Pbam", "share_of_atoms": 0.2, "formation_energy_eV_per_atom": -0.841, "structure_is_by_analogy": true}, {"formula": "LaCo13", "space_group": "Fm-3c", "share_of_atoms": 0.14, "formation_energy_eV_per_atom": -0.012, "structure_is_from": "the Materials Project"}], "energy_above_that_mixture_meV_per_atom": 16}, "structure": {"cell": {"a": 7.975, "c": 23.832}, "sites": [["La", "8f", 0, 0, 0.1024], ["La", "16l", 0.1554, 0.6554, 0.1825], ["Co", "4d", 0, 0.5, 0], ["Co", "16k", 0.0635, 0.2103, 0], ["Co", "16l", 0.1128, 0.6128, 0.4139], ["Co", "16l", 0.1789, 0.6789, 0.0546], ["Sb", "4a", 0, 0, 0.25]], "relaxed_in": "r²SCAN", "before_relaxation": {"source": "a calculated one from the Materials Project", "space_group": "I4/mcm", "cell": {"a": 8.06, "c": 23.087}, "sites": [["La", "8f", 0, 0, 0.0997], ["La", "16l", 0.1608, 0.6608, 0.1807], ["Co", "4d", 0, 0.5, 0], ["Co", "16k", 0.0656, 0.2135, 0], ["Co", "16l", 0.1141, 0.6141, 0.4117], ["Co", "16l", 0.1769, 0.6769, 0.0559], ["Sb", "4a", 0, 0, 0.25]]}}, "notes_on_the_results": {"notes": ["The relaxed crystal is itself among the listed phases, one from the Materials Project, and the Materials Project or the COD lists a sample in its space group."]}, "run_times": {"relaxation_and_ground_state": ["The learned potential PET-OMat, first guess at the structure, which DFT may not use (40 atoms): 10 s on 4 vCPUs (Intel Xeon).", "r²SCAN single point (40 atoms, 16 k-points, spin-polarised): 53 s on 4 vCPUs (AMD EPYC).", "r²SCAN single point, 33 runs: from 17 s (40 atoms, 75 k-points, light settings) to 5.8 min (80 atoms, 100 k-points, spin-polarised) on 16 vCPUs, summing to 47 min.", "r²SCAN relaxation, 4 runs (spin-polarised): from 1.8 min (40 atoms, 75 k-points, 8 steps) to 3.5 min (80 atoms, 32 k-points, 7 steps) on 16 vCPUs (AMD EPYC), summing to 11 min.", "r²SCAN single point, with its SCF unconverged (40 atoms, 75 k-points, spin-polarised, light settings): 7.5 min on 16 vCPUs (AMD EPYC).", "r²SCAN single point (40 atoms, 75 k-points, spin-polarised, light settings): 12 min on 32 vCPUs (AMD EPYC).", "r²SCAN single point with band energies (40 atoms, 200 k-points, bands at 38 k-points, spin-polarised): 3.3 min on 16 vCPUs (AMD EPYC).", "r²SCAN single point with density of states (40 atoms, 32 k-points, 256-point k-mesh for the density of states, spin-polarised): 55 s on 16 vCPUs (AMD EPYC).", "r²SCAN+SOC single point with density of states (40 atoms, 32 k-points, 256-point k-mesh for the density of states): 5.6 min on 16 vCPUs (AMD EPYC).", "Together these used 26 vCPU-hours."]}}